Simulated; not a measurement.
{"formula": "YIn2", "space_group": "Imma", "property": "electric field gradients and quadrupole couplings", "method": {"name": "r²SCAN", "program": "dft", "known_error": "In our tests on 74 crystals, 83 quadrupole couplings of various elements lay typically 10% from the measured ones, and within 25% four times in five, though small ones can be far off."}, "notes": ["The gradients are for atoms at rest. Vzz is the tensor's principal value of largest size. A coupling is the size of eQVzz/h, for the isotope's tabulated quadrupole moment Q (Stone, IAEA, INDC(NDS)-0833, 2021).", "Spin–orbit coupling is left out, which can move the gradients at and beside In. In our tests it moved some heavy elements' by next to nothing, and Bi's in Bi₂Se₃ by over half."], "caution": "Some of these results are doubtful; see the notes after them.", "structure": {"cell": {"a": 4.624, "b": 7.341, "c": 9.06}, "sites": [["Y", "4e", 0, 0.25, 0.0606], ["In", "8h", 0, 0.0446, 0.6573]], "relaxed_in": "r²SCAN", "starting_structure": "a calculated one from the Alexandria database"}, "values": {"sites": {"Y": {"Vzz_1e21_V_per_m2": -2.26, "asymmetry": 0.32}, "In": {"Vzz_1e21_V_per_m2": 7.91, "asymmetry": 0.1, "Vzz_axis": "at 60° to its shortest bond (to In)", "isotope": "115In", "quadrupole_coupling_size_MHz": 148, "highest_NQR_line_MHz": 24.6}}}, "ground_state": {"method": "r²SCAN", "program": "dft", "energy_above_hull_meV_per_atom": 30, "magnetic_order": "none"}, "notes_on_the_results": {"notes": ["Among the atoms of In, Vzz lies along 2 different directions.", "By Löwdin's projections, In's p orbital along the axis of Vzz holds 0.68 electrons, and the two across it 0.80 each on average. These counts move charge from anions to cations, so they compare only between sites with like neighbours, and to about 0.03 electron. In our tests an imbalance of under 0.2 electron followed the gradient poorly.", "At Y, a coarser mesh of k-points may change the gradient by up to a quarter, or by 0.04 × 10²¹ V/m² where it is small.", "The remaining notes are on the crystal's structure and ground state.", "Another structure of this formula, one built by analogy with a form of LuIn₂, in space group Cmmm, lies 13 meV per atom below the crystal."]}, "run_times": {"this_property": ["r²SCAN single point with electric field gradients (6 atoms, 2,592 k-points): 20 s on 16 vCPUs (Intel Xeon).", "r²SCAN single point with electric field gradients (6 atoms, 1,215 k-points): 32 s on 4 vCPUs (Intel Xeon).", "r²SCAN single point (6 atoms, 576 k-points): 25 s on 4 vCPUs (Intel Xeon).", "Together these used 9.1 vCPU-minutes."]}}